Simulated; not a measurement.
{"formula": "CsRb3Ag2As2", "space_group": "Pm", "property": "spin–orbit splittings at the band edges", "method": {"name": "r²SCAN with spin–orbit coupling", "program": "dft", "known_error": "In our tests on 11 semiconductors with no atom heavier than tellurium, r²SCAN's split-off energies were typically 5% under the measured ones (in Carrier and Wei, arXiv:cond-mat/0403409), while its gaps are usually too narrow, and its spin splittings have had only one test against measurement (Sakano et al., arXiv:1205.3005)."}, "notes": ["The bands, and so the gap, were made self-consistent with spin–orbit coupling, with no atom moved.", "The remaining notes are on the crystal's structure and ground state.", "The gap in r²SCAN+rVV10 is typically 20 to 30% too narrow, by our tests."], "values": {"r²SCAN_gap_without_the_coupling_eV": 1.33, "r²SCAN_gap_with_the_coupling_eV": 1.33, "valence_top_at": "Γ", "conduction_bottom_at": "Γ", "valence_spin_splitting_meV": 3, "valence_spin_splitting_coefficient_α_eV_Å": "under 0.05", "conduction_spin_splitting_meV": 0, "conduction_spin_splitting_coefficient_α_eV_Å": 0.13}, "structure": {"cell": {"a": 6.518, "b": 6.178, "c": 6.8, "beta": 105.41}, "sites": [["Cs", "1a", 0, 0, 0], ["Rb", "1a", 0.3497, 0, 0.6659], ["Rb", "1b", 0.0752, 0.5, 0.3651], ["Rb", "1b", 0.7314, 0.5, 0.7003], ["Ag", "2c", 0.5421, 0.2505, 0.1853], ["As", "1a", 0.7801, 0, 0.4431], ["As", "1b", 0.3004, 0.5, 0.9299]], "relaxed_in": "r²SCAN+rVV10", "starting_structure": "a calculated one from the Open Quantum Materials Database"}, "ground_state": {"method": "r²SCAN+rVV10", "program": "dft", "energy_above_hull_meV_per_atom": 5, "magnetic_order": "none"}, "notes_on_the_results": {"notes": ["Without the coupling, neither edge is a threefold level that lies clear of the other bands, so no split-off energy is given.", "Spins at the valence edge: the band's two branches lie 3.4 meV apart. The edge lies 0.042 Å⁻¹ from Γ, where time reversal makes them meet, and under 1 meV higher than the band there. Near Γ they have no splitting that is linear in k, or one with a coefficient under 0.05 eV Å. The fit gives about 0.042, which is too small to be resolved here.", "Spins at the conduction edge: the band's two branches lie within 1 meV of each other. Near Γ they part by 2αk, with a linear coefficient α of 0.13 eV Å along [0 1 0] and next to nothing across it. The spins keep mostly to one axis, roughly along [1 0 −1]. Their component along it makes up 99% of their squared length, with each direction of k weighted by its splitting squared. Rashba's pattern makes up 44% of the spins' squared length, with the same weights."]}, "run_times": {"this_property": ["r²SCAN single point, 2 runs (8 atoms): 10 s (36 k-points) and 28 s (150 k-points) on 4 vCPUs (Intel Xeon).", "r²SCAN single point with band energies, 2 runs (8 atoms, 36 k-points): 11 s (bands at 5 k-points) and 38 s (bands at 99 k-points) on 4 vCPUs (Intel Xeon).", "r²SCAN+SOC single point with band energies (8 atoms, 36 k-points, with a search for the band edges over many further k-points): 36 s on 16 vCPUs (AMD EPYC).", "Together these used 15 vCPU-minutes."]}}